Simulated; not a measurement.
{"fragment": "MoI3", "formula": "MoI3", "face": "Mo₃Si(110)", "about": "Part of a network of reactions for the thermal atomic layer deposition of Mo3Si on itself. The slab was cut from the crystal at rev-vdW-DF2's lattice (a = 4.891 Å), and is 6.7 Å thick, with its lowest 44% of atoms held and Si outermost. In rev-vdW-DF2 it had the lowest surface energy of 15 endings of 5 low-index faces that aren't polar, each in its smallest cell, at chemical potentials midway between those of the film's equilibria with its two neighbouring solids. In rev-vdW-DF2's tests of this slab with Cl, CO and an adatom, a finer k-mesh than the energies' moved an energy of adsorption by up to 0.008 eV (0.5%), a wider cell (where the site was the same) by 0.005 eV (0.3%), and more held layers by 0.05 eV (3.1%), where the percentages are of those energies' mean size.", "method": "Plane-wave PAW DFT. rev-vdW-DF2 made the structures and vibrations, from starts that learned potentials proposed, and r²SCAN+rVV10, optB88-vdW and RPBE are single points on those structures. optB88-vdW is close kin to rev-vdW-DF2, so their agreement shows little, and RPBE has no dispersion, so it binds large fragments too weakly. A star marks what is adsorbed. Each fragment is alone in its cell on a clean face, where a film that grows is crowded and rough. Energies are electronic, with no zero-point energy unless they say so. The slab is Mo48Si24, with its lowest 32 atoms held, in a cell of 1.35 nm² by 22.5 Å, with a dipole correction. Its k-mesh is 2×2 shifted for structures and 3×3 shifted for energies, which are extrapolated from a Gaussian smearing of 0.2 eV. Each energy had a search for lower electronic states. rev-vdW-DF2's also tested for a magnet, and the other methods have spin only where it found one. Free molecules and solids were relaxed in rev-vdW-DF2 too, in cells and meshes of their own, and each method has one cutoff for them and the slab. Atoms count as bonded within 1.22 times the sum of their covalent radii plus 0.1 Å, and hollows of different stacking aren't told apart. Wavenumbers are with the slab held still, so by the reduced mass the stretch of a bond to one of its atoms is too low, by up to about half where that atom is much the lighter.", "search": "The learned potential PET-MAD relaxed 112 starts, which were made by docking it at random sites. It then tried 64 changes to the lowest. Another learned potential relaxed 144 more starts. DFT relaxed 4 of the proposed structures.", "known_errors": ["Against 9 binding energies of H, O and small molecules on Ru, Rh and Ir, derived from measurements, the mean absolute error was 0.33 eV (29% of the mean size) in rev-vdW-DF2, 0.49 (43%) in r²SCAN+rVV10, 0.33 (29%) in optB88-vdW and 0.29 (25%) in RPBE. In rev-vdW-DF2, all of them were too strong. RPBE's error is mostly that of NH₃ and two alkanes, which it binds too weakly or not at all. In rev-vdW-DF2, 7 differences between them of over 0.2 eV (0.61 on average) were 25% off, and 100% had the right sign. So rev-vdW-DF2 missed our pass mark (0.2 eV and 25%, with differences under 50% off and 85% right in sign). Trends between faces are barely tested. No measured case had a halogen, a precursor or a large ligand, or was on Mo or a compound.", "In all 26 whole reactions that were checked against tabulated enthalpies (of metal halides, carbonyls and RuO₄), all four methods put the way from the gaseous precursor to the film too far uphill, by a mean 1.6 to 1.9 eV a molecule (47% to 57% of the mean size). Their spread doesn't show this error, and how it's shared among the steps is unknown.", "A random 75 early fragments were searched again, about three times as hard and from another seed. In rev-vdW-DF2 that found a state over 0.1 eV lower (3% of a mean formation energy) in 6 of them, by at most 0.8 eV. The larger ones among them had had about 50 to 65 starts on PET-MAD, where later ones have 112."], "first_starts_that_became_something_else_on_PET-MAD": {"MoI2* + I*": 13}, "adsorption_energy_eV": {"reaction": "MoI3(g) → MoI3*", "unpaired_electrons_in_the_gas": 3, "rev-vdW-DF2": -5.32, "r²SCAN+rVV10": -4.99, "optB88-vdW": -5.14, "RPBE": -3.32, "range": "2.00 eV, 43% of their mean size (0.33 eV without RPBE)", "signs": "agree"}, "formation_energy_eV": {"reaction": "Mo(solid) + 3 HI(g) → MoI3* + 1.5 H2(g)", "rev-vdW-DF2": -4.44, "r²SCAN+rVV10": -4.57, "optB88-vdW": -4.55, "RPBE": -2.97, "range": "1.60 eV, 39% of their mean size (0.13 eV without RPBE)", "signs": "agree"}, "desorption": {"about": "Whole, by detailed balance with an ideal gas, assuming that every collision sticks with no barrier, on 15 sites a nm². It may react sooner. The adsorbate's atoms vibrate harmonically on a rigid slab, with imaginary modes and those under 50 cm⁻¹ raised to that, which understates the entropy of what is loosely bound.", "°C": [200, 300, 400], "rev-vdW-DF2_zero_point_change_on_adsorbing_eV": 0.02, "free_energy_of_adsorption_at_10_Pa_eV": {"rev-vdW-DF2": [-3.82, -3.52, -3.23], "r²SCAN+rVV10": [-3.49, -3.19, -2.89], "optB88-vdW": [-3.63, -3.34, -3.04], "RPBE": [-1.82, -1.52, -1.22]}, "log10_rate_constant_per_s": {"rev-vdW-DF2": [-37.1, -27.4, -20.7], "r²SCAN+rVV10": [-33.6, -24.5, -18.2], "optB88-vdW": [-35.1, -25.8, -19.3], "RPBE": [-15.8, -9.8, -5.7], "range": [21.3, 17.6, 15.0], "range_without_RPBE": [3.5, 2.9, 2.5]}}, "in_rev-vdW-DF2": {"bonded": "Mo to 3 Mo and 2 Si; I to 1 Mo and 1 Si; I to 1 Mo (×2)", "bonds_to_the_slab_Å": {"Mo1–Si(s)": [2.43, 2.58], "Mo1–Mo(s)": [2.67, 2.71, 3.09], "I2–Si(s)": [2.87], "I2–Mo(s)": [3.09], "I3–Mo(s)": [2.93], "I4–Mo(s)": [2.92]}, "own_bonds_Å": {"Mo1–I2": 3.05, "Mo1–I3": 2.81, "Mo1–I4": 2.76}, "bader_charge_e": -0.56, "bader_charges_e": {"Mo1": 0.48, "I2": -0.35, "I3": -0.35, "I4": -0.35}, "work_function_eV": {"clean": 4.7, "with_it": 4.92}, "d_band_centre_of_the_bonded_atoms_when_clean_eV": -0.33, "largest_move_of_a_slab_atom_Å": 0.19, "wavenumbers_cm-1": "39 44 51 56 64 77 87 95 112 158 181 227", "poses_and_their_eV_above_it_on_the_structures_mesh": [["Mo to 3 Mo and 2 Si; I to 1 Mo and 1 Si; I to 1 Mo (×2)", 0.0], ["Mo to 3 Mo and 2 Si; I to 1 Mo (×2); I to 1 Mo and 1 Si", 0.0], ["Mo to 2 Mo and 2 Si; I to 1 Mo and 1 Si; I to 1 Mo", 0.82]], "structure_Å": "Mo1 0.00 0.00 0.98; I2 -2.77 0.10 2.25; I3 0.61 -2.39 2.31; I4 0.76 2.18 2.50; Mo(s) 0.41 -0.52 -1.60; Mo(s) -1.59 0.90 -1.52; Mo(s) 0.80 2.18 -0.41; Si(s) 2.42 0.16 0.11; Si(s) -1.76 -1.35 -0.02; Mo(s) -4.06 -0.37 -0.52; Mo(s) 0.01 -3.18 -0.45"}, "run_times": ["a search for a fragment's poses with the learned potential PET-MAD (76 atoms): 407 s on 16 vCPUs (AMD EPYC).", "relaxations with a learned potential, and not DFT (76 atoms): 15 s on one shared H100.", "rev-vdW-DF2 relaxation of a slab, 5 runs (72 to 76 atoms): 31 to 251 s each on 16 vCPUs (AMD EPYC).", "rev-vdW-DF2 single point on a slab, with a search for lower electronic states, 3 runs (72 to 76 atoms): 19 to 404 s each on 16 vCPUs (AMD EPYC).", "r²SCAN+rVV10 single point on a slab, with a search for lower electronic states, 2 runs (72 to 76 atoms): 95 to 179 s each on 16 vCPUs (AMD EPYC).", "optB88-vdW single point on a slab, with a search for lower electronic states, 2 runs (72 to 76 atoms): 30 to 74 s each on 16 vCPUs (AMD EPYC).", "RPBE single point on a slab, with a search for lower electronic states, 2 runs (72 to 76 atoms): 39 to 76 s each on 16 vCPUs (AMD EPYC).", "rev-vdW-DF2 force constants of an adsorbate by finite differences in the DFT code (76 atoms): 405 s on 16 vCPUs (AMD EPYC)."]}